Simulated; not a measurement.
{"formula": "KSrScCl6", "space_group": "P-31c", "property": "spin–orbit splittings at the band edges", "method": {"name": "r²SCAN with spin–orbit coupling", "program": "dft", "known_error": "In our tests on 11 semiconductors with no atom heavier than tellurium, r²SCAN's split-off energies were typically 5% under the measured ones (in Carrier and Wei, arXiv:cond-mat/0403409), while its gaps are usually too narrow, and its spin splittings have had only one test against measurement (Sakano et al., arXiv:1205.3005)."}, "notes": ["The bands, and so the gap, were made self-consistent with spin–orbit coupling, with no atom moved.", "The crystal has an inversion, which with time reversal keeps every level twofold, so no band's spins are split.", "Coordinates of k are in the reciprocal axes of the conventional cell.", "The remaining notes are on the crystal's structure and ground state.", "The gap of a halide in r²SCAN+rVV10 is typically 25 to 35% too narrow, by our tests."], "values": {"r²SCAN_gap_without_the_coupling_eV": 4.6, "r²SCAN_gap_with_the_coupling_eV": 4.59, "valence_top_at": "Γ", "conduction_bottom_at": "near k = (0.46, 0.08, 0.5)", "valence_spin_splitting_meV": 0, "valence_spin_splitting_coefficient_α_eV_Å": 0, "conduction_spin_splitting_meV": 0, "conduction_spin_splitting_coefficient_α_eV_Å": 0}, "structure": {"cell": {"a": 7.104, "c": 12.389}, "sites": [["K", "2b", 0, 0, 0], ["Sr", "2c", "1/3", "2/3", 0.25], ["Sc", "2d", "2/3", "1/3", 0.25], ["Cl", "12i", 0.0408, 0.3864, 0.6334]], "relaxed_in": "r²SCAN+rVV10", "starting_structure": "a calculated one from the Alexandria database"}, "ground_state": {"method": "r²SCAN+rVV10", "program": "dft", "energy_above_hull_meV_per_atom": 33, "magnetic_order": "none"}, "notes_on_the_results": {"notes": ["Without the coupling, neither edge is a threefold level that lies clear of the other bands, so no split-off energy is given."]}, "run_times": {"this_property": ["r²SCAN single point, 2 runs (18 atoms): 9 s (32 k-points) and 17 s (75 k-points) on 4 vCPUs.", "r²SCAN single point with band energies, 2 runs (18 atoms, 32 k-points): 6 s (bands at 25 k-points) and 7 s (bands at 18 k-points) on 16 vCPUs (AMD EPYC).", "r²SCAN+SOC single point with band energies (18 atoms, 32 k-points, with a search for the band edges over many further k-points): 13 s on 16 vCPUs (AMD EPYC).", "Together these used 8.7 vCPU-minutes."]}}